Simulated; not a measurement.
{"material": "amorphous SiO₂/largely crystalline HfO₂ with an oxide layer of 50% Po and 50% Th", "family": "dipole layers between amorphous silica and largely crystalline hafnia", "design": {"dopant": "Th", "codopant": "Po", "share": 50}, "added_cations_1e14_per_cm2": {"Po": 3.63, "Th": 3.63}, "method": "Learned potentials made this structure. NEP89 quenched the two films, and PET-MAD relaxed them, and then, with every mass set to 25 u, melted the middle of the stack at 5000 K, held it at 3200 K for 4.5 ps, cooled it to 1400 K in 9 ps and then to 100 K, and relaxed it. r²SCAN at 500 eV (PAW, Γ point, dipole correction) then relaxed it for up to 12 steps, towards 0.12 eV/Å. Atoms tagged 0 stayed where the potentials put them, and those tagged 2 moved as one body. The undoped stacks' and crystalline oxides' values were calculated beforehand in the DFT code, with the same PAW files. A threshold shift is the vacuum step of a blank, which is the same stack with a layer of HfO₂, less this stack's.", "check_against_measurements": "This method missed its check: for six elements, differences between mean shifts were 0.32 V off, where 0.25 was allowed and predicting no change gives 0.44. That supports a large change's direction, and not its size. The other quantities are unchecked. No measured shift was compared for Po. No measured shift was compared for Th.", "limits": "There is no silicon channel, gate metal or fixed charge, and the layer was put at the interface by hand. The potentials have no explicit long-range electrostatics. PET-MAD's energies favour large dipoles more than r²SCAN's do, so it probably exaggerates differences between layers. The slab's free faces can set its gap. The melt's height is fixed by an assumed volume for each oxide, which the added thickness mostly repeats.", "note": "This is one small glass. Its step scatters from glass to glass by 0.6 to 1.2 V, depending on the layer, so only the mean of many is a prediction. A state's shares are as the DFT code divides it among the atoms, and another division would give other shares.", "zero_of_the_shifts": "The blank only adds HfO₂ to HfO₂, which should shift nothing, yet its vacuum step lies 0.26 ± 0.05 V from that of the stack with no layer, for an unknown cause. So the zero of these shifts is unsure by about that much, and those from the blank were mostly more negative than the measured ones.", "threshold_shift_of_all_cells_V": {"mean": -0.834, "standard_error": 0.07, "cells": 127, "mean_from_the_stack_with_no_layer": -0.569}, "r2SCAN": {"vacuum_step_hafnia_less_silica_eV": -1.493, "slab_gap_eV": 3.629, "highest_filled_state_shares": {"Si": 0.0, "O": 0.94, "Hf": 0.02, "Po": 0.01, "Th": 0.03}, "lowest_empty_state_shares": {"Si": 0.01, "O": 0.46, "Hf": 0.01, "Po": 0.51, "Th": 0.0}, "threshold_shift_V": -0.29, "largest_force_left_eV_per_angstrom": 0.109, "dopants": {"Po": {"effective_coordination_number": 3.32, "oxygen_bond_angstrom": 2.034, "share_of_its_oxygens_on_Si": 0.64, "share_of_its_oxygens_on_Hf": 0.21}, "Th": {"effective_coordination_number": 6.09, "oxygen_bond_angstrom": 2.353, "share_of_its_oxygens_on_Si": 0.48, "share_of_its_oxygens_on_Hf": 0.61}}, "Si_O_Si_bridges": 37, "oxygens_on_one_Si": 22, "O_O_bonds": 0}, "structure_from_the_learned_potentials": {"cell_angstrom": [10.5, 10.5, 30.0], "elements": "Si Si Si O O Si O Si O O O O O Si O Si O Si O O O Si O O Si O O O O O Si Si Si O Si Si O Si O O O O Si O Si O O O O O Si Si O O O Si Si O O O Si O O Si O O O O O O O O O O Hf O Hf Hf Hf O O Hf O O O O O O Hf Hf O Hf Hf O O Hf Hf O O Hf Hf Hf O O O Hf O Hf O Hf Hf O O O O O Hf O O Hf O O O O O O O O O O Hf O O O O O Hf O O Hf O O O Hf O O O O Po O Th Po O Th Po O Th Po O O O O O O O O O Th", "tags": "011111111000010101011101111100100011001111100111110000000001000010010111211122221121122112212122121221212111221211121122111121211211222121222221111111111111111111111111", "positions_angstrom": [[6.223, 4.49, 6.697], [6.123, 4.129, 9.789], [8.598, 4.15, 11.446], [4.15, 6.075, 14.936], [6.342, 5.512, 19.31], [1.417, 5.665, 10.837], [1.081, 4.94, 9.426], [1.147, 0.245, 12.716], [9.395, 6.928, 14.9], [4.187, 0.811, 6.046], [7.568, 8.087, 6.148], [6.368, 3.982, 8.225], [7.666, 4.291, 5.949], [6.929, 8.586, 16.31], [9.73, 7.758, 7.629], [4.72, 4.669, 14.298], [4.166, 2.169, 8.24], [6.273, 2.602, 17.366], [9.373, 4.705, 7.883], [9.599, 3.535, 10.266], [4.288, 0.793, 10.591], [4.759, 8.692, 11.269], [4.89, 8.663, 6.501], [1.373, 9.662, 11.555], [4.632, 8.176, 18.125], [8.386, 8.299, 12.401], [6.154, 9.353, 10.6], [9.01, 5.455, 12.347], [3.679, 10.112, 8.34], [10.27, 10.38, 7.357], [6.864, 9.428, 9.128], [9.988, 9.17, 8.37], [6.169, 7.696, 6.957], [6.127, 0.39, 8.522], [4.495, 5.775, 11.386], [4.684, 2.056, 11.59], [9.416, 6.224, 5.6], [9.2, 7.764, 6.094], [8.15, 2.954, 12.448], [3.018, 8.701, 15.226], [3.625, 0.681, 16.276], [0.945, 4.691, 12.057], [1.719, 8.602, 10.394], [8.571, 9.499, 9.048], [10.389, 3.931, 8.896], [5.255, 7.176, 11.62], [0.644, 1.654, 12.0], [7.387, 4.753, 10.546], [0.914, 7.218, 10.766], [5.299, 1.748, 13.039], [9.216, 4.729, 6.253], [3.746, 9.859, 6.72], [6.428, 7.874, 8.58], [5.076, 3.48, 6.091], [2.205, 9.547, 6.179], [0.645, 10.102, 6.023], [0.906, 2.618, 6.354], [0.977, 9.071, 8.991], [0.717, 1.18, 5.552], [4.909, 5.16, 9.967], [3.995, 2.358, 6.62], [5.842, 6.102, 6.659], [2.51, 2.918, 6.228], [4.596, 0.791, 9.003], [4.481, 9.41, 12.654], [0.59, 2.769, 7.974], [10.373, 3.712, 5.677], [3.36, 8.514, 10.388], [10.183, 8.895, 5.328], [4.798, 4.852, 12.668], [1.257, 6.47, 16.436], [2.933, 5.967, 11.25], [9.742, 4.709, 22.849], [3.602, 3.555, 14.724], [8.148, 4.685, 19.254], [4.451, 6.385, 20.891], [0.993, 0.574, 23.142], [6.242, 8.482, 24.239], [2.738, 3.236, 24.242], [6.242, 9.956, 22.85], [4.623, 3.482, 20.498], [9.802, 2.029, 20.556], [6.242, 1.984, 22.657], [0.805, 1.289, 16.695], [5.77, 8.518, 19.308], [4.49, 1.939, 24.614], [0.992, 1.944, 24.615], [0.994, 8.622, 20.418], [6.088, 2.154, 20.62], [9.742, 3.238, 24.242], [2.743, 9.959, 22.856], [9.784, 7.47, 20.446], [6.239, 3.234, 24.241], [3.223, 8.646, 18.832], [0.992, 7.192, 24.615], [9.745, 8.486, 24.244], [2.776, 2.147, 20.483], [2.742, 1.986, 22.656], [7.65, 3.48, 17.615], [4.492, 0.572, 23.141], [4.49, 5.82, 23.135], [7.282, 2.549, 14.258], [6.245, 7.232, 22.652], [2.752, 3.628, 18.876], [7.988, 1.939, 24.613], [9.798, 2.509, 17.065], [4.49, 0.916, 21.045], [0.988, 4.656, 19.16], [7.993, 7.189, 24.608], [0.991, 5.825, 23.139], [6.425, 7.106, 20.587], [0.988, 4.386, 24.668], [9.769, 3.439, 19.034], [0.897, 6.092, 20.981], [9.79, 6.04, 18.782], [4.49, 4.38, 24.663], [9.862, 7.356, 16.862], [0.355, 8.963, 16.539], [9.748, 1.988, 22.658], [2.743, 8.484, 24.242], [2.623, 1.122, 18.807], [7.984, 8.453, 20.691], [6.206, 1.851, 15.945], [4.597, 6.62, 17.804], [7.99, 4.382, 24.664], [6.667, 8.401, 14.734], [9.744, 9.959, 22.855], [7.993, 0.801, 20.975], [7.829, 3.306, 20.621], [6.241, 4.706, 22.85], [2.543, 7.399, 20.505], [5.752, 2.77, 10.584], [4.493, 7.187, 24.608], [2.741, 7.236, 22.655], [9.753, 7.238, 22.656], [0.957, 0.861, 20.972], [7.991, 5.821, 23.137], [2.499, 6.038, 19.092], [2.739, 4.708, 22.853], [7.992, 0.57, 23.142], [4.494, 9.629, 24.666], [7.991, 9.631, 24.667], [0.994, 9.634, 24.672], [4.344, 5.016, 18.992], [9.61, 0.97, 18.73], [6.316, 1.528, 18.655], [6.262, 4.306, 14.639], [8.186, 5.989, 20.972], [8.596, 10.321, 12.441], [0.768, 3.876, 17.162], [2.772, 2.543, 16.774], [7.868, 6.734, 13.621], [5.348, 8.922, 16.846], [4.66, 10.326, 14.608], [1.798, 3.046, 13.017], [1.043, 3.352, 20.71], [1.13, 10.025, 18.27], [2.26, 6.967, 14.762], [7.742, 7.398, 17.055], [2.403, 0.741, 13.599], [8.935, 2.709, 15.308], [4.972, 3.574, 17.584], [7.703, 9.937, 16.773], [10.32, 10.22, 13.55], [9.626, 8.593, 18.704], [7.452, 0.46, 13.912], [3.258, 2.904, 11.64], [7.764, 10.006, 18.971]]}, "structure_after_r2SCAN": {"cell_angstrom": [10.5, 10.5, 30.0], "elements": "Si Si Si O O Si O Si O O O O O Si O Si O Si O O O Si O O Si O O O O O Si Si Si O Si Si O Si O O O O Si O Si O O O O O Si Si O O O Si Si O O O Si O O Si O O O O O O O O O O Hf O Hf Hf Hf O O Hf O O O O O O Hf Hf O Hf Hf O O Hf Hf O O Hf Hf Hf O O O Hf O Hf O Hf Hf O O O O O Hf O O Hf O O O O O O O O O O Hf O O O O O Hf O O Hf O O O Hf O O O O Po O Th Po O Th Po O Th Po O O O O O O O O O Th", "tags": "011111111000010101011101111100100011001111100111110000000001000010010111211122221121122112212122121221212111221211121122111121211211222121222221111111111111111111111111", "positions_angstrom": [[6.223, 4.49, 6.697], [6.081, 4.123, 9.77], [8.567, 4.136, 11.386], [4.151, 6.09, 14.742], [6.46, 5.586, 19.108], [1.426, 5.639, 10.865], [1.096, 4.905, 9.453], [1.167, 0.252, 12.65], [9.41, 6.903, 14.741], [4.187, 0.811, 6.046], [7.568, 8.087, 6.148], [6.368, 3.982, 8.225], [7.666, 4.291, 5.949], [7.094, 8.644, 16.143], [9.73, 7.758, 7.629], [4.755, 4.678, 14.166], [4.166, 2.169, 8.24], [6.364, 2.65, 17.211], [9.373, 4.705, 7.883], [9.565, 3.522, 10.225], [4.258, 0.776, 10.582], [4.746, 8.658, 11.228], [4.89, 8.663, 6.501], [1.4, 9.597, 11.564], [4.771, 8.27, 17.945], [8.494, 8.356, 12.292], [6.142, 9.363, 10.595], [8.999, 5.415, 12.297], [3.679, 10.112, 8.34], [10.27, 10.38, 7.357], [6.86, 9.429, 9.124], [9.988, 9.17, 8.37], [6.169, 7.696, 6.957], [6.127, 0.39, 8.522], [4.503, 5.762, 11.324], [4.663, 2.056, 11.548], [9.416, 6.224, 5.6], [9.2, 7.764, 6.094], [8.161, 2.89, 12.337], [3.274, 8.678, 15.44], [3.676, 0.715, 16.163], [0.948, 4.672, 12.084], [1.729, 8.568, 10.371], [8.571, 9.499, 9.048], [10.389, 3.931, 8.896], [5.295, 7.149, 11.515], [0.696, 1.637, 11.878], [7.326, 4.762, 10.543], [0.928, 7.187, 10.746], [5.287, 1.737, 12.986], [9.216, 4.729, 6.253], [3.746, 9.859, 6.72], [6.428, 7.874, 8.58], [5.076, 3.48, 6.091], [2.205, 9.547, 6.179], [0.645, 10.102, 6.023], [0.906, 2.618, 6.354], [0.977, 9.071, 8.991], [0.717, 1.18, 5.552], [4.831, 5.123, 9.894], [3.995, 2.358, 6.62], [5.842, 6.102, 6.659], [2.51, 2.918, 6.228], [4.596, 0.791, 9.003], [4.401, 9.303, 12.633], [0.59, 2.769, 7.974], [10.373, 3.712, 5.677], [3.366, 8.461, 10.323], [10.183, 8.895, 5.328], [4.939, 4.818, 12.546], [1.333, 6.404, 16.286], [2.933, 5.948, 11.342], [9.861, 4.804, 22.647], [3.601, 3.575, 14.535], [8.264, 4.759, 19.061], [4.572, 6.457, 20.689], [1.112, 0.669, 22.94], [6.361, 8.578, 24.037], [2.857, 3.331, 24.039], [6.361, 10.052, 22.648], [4.752, 3.572, 20.298], [9.925, 2.088, 20.355], [6.36, 2.079, 22.454], [0.897, 1.322, 16.47], [5.864, 8.588, 19.175], [4.609, 2.035, 24.412], [1.111, 2.04, 24.412], [1.127, 8.7, 20.17], [6.196, 2.241, 20.436], [9.861, 3.333, 24.039], [2.862, 10.054, 22.654], [9.924, 7.554, 20.222], [6.358, 3.33, 24.039], [3.356, 8.734, 18.634], [1.111, 7.288, 24.413], [9.864, 8.582, 24.041], [2.876, 2.226, 20.29], [2.861, 2.082, 22.454], [7.749, 3.509, 17.441], [4.61, 0.668, 22.939], [4.608, 5.916, 22.932], [7.328, 2.553, 14.162], [6.364, 7.328, 22.45], [2.873, 3.72, 18.691], [8.107, 2.035, 24.41], [9.898, 2.536, 16.904], [4.594, 0.998, 20.844], [1.113, 4.734, 18.964], [8.112, 7.285, 24.406], [1.11, 5.921, 22.936], [6.553, 7.168, 20.393], [1.107, 4.482, 24.466], [9.879, 3.512, 18.858], [1.018, 6.182, 20.775], [9.912, 6.106, 18.563], [4.609, 4.476, 24.46], [9.955, 7.381, 16.669], [0.531, 8.905, 16.222], [9.867, 2.084, 22.456], [2.862, 8.58, 24.039], [2.658, 1.218, 18.615], [8.121, 8.52, 20.449], [6.278, 1.842, 15.823], [4.737, 6.72, 17.591], [8.109, 4.477, 24.462], [6.73, 8.413, 14.596], [9.863, 10.054, 22.652], [8.115, 0.869, 20.761], [7.921, 3.388, 20.42], [6.36, 4.802, 22.647], [2.673, 7.489, 20.305], [5.733, 2.741, 10.528], [4.612, 7.283, 24.406], [2.86, 7.331, 22.452], [9.871, 7.334, 22.453], [1.072, 0.951, 20.801], [8.11, 5.916, 22.935], [2.625, 6.127, 18.894], [2.858, 4.804, 22.651], [8.11, 0.666, 22.939], [4.613, 9.725, 24.464], [8.109, 9.726, 24.465], [1.113, 9.73, 24.469], [4.465, 5.113, 18.799], [9.726, 1.023, 18.524], [6.406, 1.572, 18.483], [6.284, 4.298, 14.569], [8.325, 6.06, 20.762], [8.642, 10.367, 12.334], [0.874, 3.885, 16.978], [2.864, 2.6, 16.626], [7.902, 6.785, 13.463], [5.575, 9.091, 16.764], [4.756, 10.335, 14.54], [1.804, 3.006, 12.96], [1.155, 3.439, 20.516], [1.291, 10.039, 17.954], [2.355, 7.131, 14.736], [7.83, 7.439, 16.93], [2.412, 0.751, 13.544], [9.009, 2.726, 15.148], [5.076, 3.638, 17.394], [7.966, 9.958, 16.534], [10.309, 10.289, 13.474], [9.785, 8.677, 18.457], [7.471, 0.466, 13.779], [3.259, 2.926, 11.597], [7.884, 10.064, 18.756]]}, "run_times": ["melt and quench of 2 cells with the learned potential PET-MAD, 64 runs (168 atoms): 4,283 to 6,099 s each on 4 vCPUs (AMD EPYC).", "r²SCAN relaxation, 128 runs (168 atoms): 510 to 3,477 s each on 16 vCPUs (AMD EPYC, Intel Xeon).", "HSE06 single point, 4 runs (168 atoms): 760 to 1,526 s each on 16 vCPUs (AMD EPYC, Intel Xeon)."]}